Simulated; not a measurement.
{"formula": "ScTaO4", "space_group": "P2/c", "property": "point defect", "of": {"defect": "Cl on O's site", "site": ["O", "4g", 0.2358, 0.1159, 0.5944]}, "method": {"name": "r²SCAN supercell at one k-point, searched from several starting structures in PBEsol, relaxed in VASP, given its energies by single points in our DFT code, corrected for its size, and set against HSE06's band edges, with VASP's changes of energy in a larger supercell of 240 atoms", "program": "VASP 6.6.1 for the supercells' structures, with our DFT code for their energies, our DFT code for the band edges and the permittivity, and pydefect 0.10.1 for the correction", "known_error": "Twenty donors' levels were 0.15 eV from measured ones on average, but the seven deeper than 0.1 eV were 0.4 off and the worst 1.4; formation energies were 0.5 eV off for Schottky and Frenkel pairs, nearly all in halides, and a like calculation of neutral oxygen vacancies was 0.8 eV off; those tests had no larger supercell. All those tests but the oxygen vacancies' had VASP's energies for the supercells, and not our DFT code's. The cells weren't relaxed again in our DFT code, which would usually change the energies only slightly. A capture's relaxation and emission peak are more sensitive to that."}, "notes": ["The remaining notes are on the crystal's structure and ground state.", "In a wide-gap oxide of Ti, V, Nb, Ta, Mo or W, the gap in r²SCAN is typically 0 to 15% below the measured edge of absorption, by our tests."], "caution": "Some of these results are doubtful; see the notes after them.", "structure": {"cell": {"a": 4.806, "b": 5.69, "c": 5.111, "beta": 91.41}, "sites": [["Sc", "2e", 0, 0.177, 0.25], ["Ta", "2f", 0.5, 0.6777, 0.25], ["O", "4g", 0.2358, 0.1159, 0.5944], ["O", "4g", 0.2824, 0.3932, 0.0646]], "relaxed_in": "r²SCAN", "starting_structure": "a calculated one from the Materials Project"}, "values": {"host_band_gap_eV": 5.8, "stable_charges": [1, 0, -1], "further_charges_may_be_stable": true, "transition_levels": [{"charges": "+1/0", "above_valence_band_eV": 4.62, "below_conduction_band_eV": 1.18, "kind": "electron localised at the defect"}, {"charges": "0/-1", "above_valence_band_eV": null, "below_conduction_band_eV": null}], "formation_energy_with_fermi_level_at_valence_band_top_eV": {"+1": -2.17, "0": 2.45, "-1": 7.4}, "formation_energy_with_fermi_level_in_mid_gap_eV": 0.73, "growth_for_these_energies": {"favours_the_defect": "most", "chemical_potentials_from_elements_at_0_K_eV": {"Cl": -2.16, "O": -4.4}, "in_equilibrium_with": ["elemental Ta", "solid ScCl₃ from the Materials Project", "solid Ta₂Cl₅ from the Materials Project"]}, "unpaired_electrons": {"+1": 0, "0": 1, "-1": 0}, "capture_of_a_carrier": {"charge_before": 0, "captures": "hole", "zero_phonon_line_eV": 4.63, "relaxation_energy_eV": 1.06, "mean_phonon_energy_meV": 70, "huang_rhys_factor": 15.1, "classical_barrier_to_nonradiative_capture_eV": 2.99, "emission_peak_if_radiative_eV": 3.56, "emission_width_at_300_K_eV": 0.69}}, "ground_state": {"method": "r²SCAN", "program": "our DFT code", "energy_above_hull_meV_per_atom": 0, "magnetic_order": "none"}, "notes_on_the_results": {"notes": ["Charges from +1 to −3 were calculated, in a supercell of 96 atoms whose images lie 11.2 Å apart. There, at one mean-value k-point, away from Γ, VASP relaxed 29 defect structures with PBEsol, and then, with r²SCAN, the best at each charge that the defect held. A relaxation stops, often at its first step in the second functional, once it is predicted to gain under 4 meV more in the first or 8 meV in the second, and that gain is counted. One that runs out of steps may have up to 50 meV left. The size correction (after Kumagai and Oba) uses a static permittivity of 19 to 28 by axis. Each of two sites of O had its own search through the charges. The numbers here are for the site O1, on which the defect costs least in r²SCAN, to within 0.05 eV, at a charge of 0.", "Aligned by the mean electrostatic potential, HSE06's valence-band top lies 0.70 eV below r²SCAN's, and its conduction-band bottom 0.45 eV above r²SCAN's, whose gap is 4.65 eV with the supercell's settings. These values leave out spin–orbit coupling, which hardly changes the ground state's gap. Unless it is said below, a deep level stays put while those edges move, so its depth changes by that edge's shift.", "The formation energies and levels are from single points in our DFT code with r²SCAN, at the same k-point, on the structures that VASP relaxed: the perfect cell's and the defect's at charges of +1, 0, −1, −2 and −3, and also as the trapped electron distorts it. The elements' energies are our DFT code's too, as the chemical potentials are. The structures, the spins, the orbitals that decide which states count, the changes in the larger supercell and the relaxation that follows a capture are VASP's. So are r²SCAN's own gap and band edges above, and the energy by which the perfect crystal traps a carrier, which therefore compares only roughly with the energies here. Any other structure's energy is VASP's, plus the two codes' difference at the nearest of those charges.", "With r²SCAN, VASP also relaxed the states that are stable or nearly so in a larger supercell, of 240 atoms whose images lie 15.4 Å apart, and corrected them likewise. That changed their energies by −0.04 eV at +1, −0.06 eV at 0, −0.07 eV at 0 with the electron trapped, +0.01 eV at −1 and +0.12 eV at −2. The results include those changes, while the structures, the relaxation that follows a capture and any other state's energy are the first cell's. Counting from the valence-band top, the first cell alone gave (+1/0) at 4.65 eV; (0/−1) unsettled at 4.87 eV; (−1/−2) at 5.08 eV. Not all of that is settled. A still larger cell might move (−1/−2) by up to as much again, either way.", "At the level (+1/0) the electron is localised on a pair of Ta that were 3.10 Å apart. Its energy is taken from the orbital that it fills, in the distorted cell with that orbital empty, since r²SCAN would spread it out, and moves with the conduction-band bottom from r²SCAN to HSE06. The level (0/−1) isn't settled, since if the localised electron comes out too deep, it comes out too near the conduction band. The crossing (+1/−1) doesn't depend on that, and lies 4.79 eV above the valence-band top.", "At a charge of +1, it has 1 Ta at 2.36 Å, 2 Sc at 2.44 to 2.46 Å and 4 O at 2.82 to 2.86 Å, where O had 1 Ta at 1.89 Å, 2 Sc at 2.10 to 2.18 Å and 4 O at 2.77 to 3.04 Å. At a charge of −1, it has 1 Ta at 2.40 Å, 2 Sc at 2.43 to 2.46 Å and 5 O at 2.84 to 2.92 Å, where O had 1 Ta at 1.89 Å, 2 Sc at 2.10 to 2.18 Å and 5 O at 2.77 to 3.04 Å. At a charge of −2, with one unpaired electron and 53% of the atoms' spin on two Ta, it has 1 Ta at 2.40 Å, 2 Sc at 2.44 Å and 6 O at 2.84 to 2.92 Å, where O had 1 Ta at 1.89 Å, 2 Sc at 2.10 to 2.18 Å and 6 O at 2.77 to 3.04 Å. At a charge of 0 the defect has the localised electron. It is shared by two Ta, which close from 3.10 to 2.91 Å and hold 48% and 21% of its orbital.", "At a charge of 0 the defect can capture a hole from the valence-band top, which frees 4.63 eV. The atoms then move, by 2.6 amu^½ Å in mass-weighted distance, and give 1.06 eV to phonons, so the emission peaks at 3.56 eV. Of that relaxation, 0.30 eV is the correction for the cell's size, mostly for the ions' polarisation beyond it. The motion and its forces are only those within the cell. By the forces that set off that motion, the phonons' mean energy is 70 meV, and so the Huang–Rhys factor is 15. That makes the band 0.64 eV wide at half its height in the cold, and 0.69 eV at 300 K. The two states' parabolas cross 3.0 eV up, which is the classical barrier to capture without light. Any error in HSE06's gap passes into these energies. Stiff modes rule the phonons' mean energy, so the Huang–Rhys factor is a lower bound. The hole is taken from its band's edge, though by this method it first traps itself in this crystal, by 0.59 eV, which would lower the zero-phonon line by as much. In our tests in GaN, this method's emission peaks were 0.15 to 0.9 eV too low.", "The levels on the other site are only for information, and are from r²SCAN's energies in the first supercell, counted from HSE06's valence-band top. On O2 it costs as much in mid-gap, and has (+1/0) at 4.88 eV; (0/−1) unsettled at 5.20 eV.", "These further numbers aren't settled. A state at a charge of −3 isn't counted, since this method can't put a further, loosely held electron on the same footing as the trapped first one. If it is counted, then by r²SCAN's own states, at +1, 0, −1, −2 and −3, without the trapped one, (−1/−3) lies 0.65 eV below the conduction-band bottom.", "A charge more negative than −1 would be unusual for this defect, and isn't counted. Its last electrons may be trapped on the host's atoms beside it. By this method an electron also traps itself in the perfect crystal, by 0.41 eV, so no more than the rest of its depth binds it to the defect. Whether a charge more negative than −1 is stable isn't known, since that turns on an energy that this method can't give.", "These numbers aren't settled, and are only for information. With the Fermi level at the valence-band top, the formation energy came out at 12.59 eV at a charge of −2. Counted from the valence-band top, the runs put the level (0/−1) at 4.95 eV and the level (−1/−2) at 5.19 eV.", "Cl₂ and O₂ are taken as no richer than at 1000 K and 1 bar, and all else is at 0 K. With the Fermi level less than 2.17 eV above the valence-band top its energy is below zero, so it would form until it had pushed the Fermi level back.", "The charge 0 is stable by only 0.16 eV, which is within this method's error, so it may not be stable at all. Only the nearest neighbours are listed, so longer bonds may be left out. An element's sites are numbered in the order in which the structure lists them. In such a compound of Ta, HSE06's gap may be too wide as well as too narrow, and the levels' depths err with it. The edges' error also passes into the formation energies of charged states, and of those with a shallow or localised carrier.", "The remaining notes are on the crystal's structure and ground state.", "Learned potentials relaxed some other structures of this formula and put them higher, and DFT didn't calculate them, so one may still be lower."]}, "run_times": {"this_property": ["Our DFT code, r²SCAN single point, 8 runs: from 14 s (12 atoms, 72 k-points) to 2.1 min (96 atoms, 1 k-point, spin-polarised, charged cell) on 4 vCPUs, summing to 8.9 min.", "Our DFT code, HSE06 single point with band energies (12 atoms, 40 k-points, bands at 13 k-points): 68 s on 16 vCPUs (AMD EPYC).", "Our DFT code, r²SCAN single point with band energies, 2 runs (12 atoms, 144 k-points): 10 s (bands at 4 k-points) and 27 s (bands at 18 k-points) on 4 vCPUs.", "Our DFT code, r²SCAN DFPT Γ-point phonons, permittivity and Born charges with their ground state (12 atoms, 72 k-points, further k-points of its own for the field's response): 18 s on 16 vCPUs (AMD EPYC).", "pydefect, finite-size charge corrections, 46 runs: 1 to 6 s each on 4 vCPUs, summing to 1.8 min.", "Its runs, timed or not, include those on the perfect crystal, and any on an element, but not those behind its hull of competing phases."]}}